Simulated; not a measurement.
{"formula": "Mg6CoSn2", "space_group": "P-62m", "property": "Mössbauer parameters", "of": {"nucleus": "119Sn"}, "method": {"name": "r²SCAN", "program": "dft", "known_error": "In our tests its isomer shifts missed 27 measured ones by 0.12 mm/s on average, and its splittings were typically a quarter off, and too large for tin(II)."}, "notes": ["The parameters are for atoms at rest. Velocities are for the γ ray of 23.87 keV. The splitting has the sign of eQVzz, for the excited level's tabulated quadrupole moment Q of −132 mb (Stone, IAEA, INDC(NDS)-0833, 2021).", "The hyperfine field rests on the calculated magnetic order, leaves out its orbital and dipolar parts, and isn't given as a value. At Sb in Pd₂MnSb it was 15% too large (Phys. Rev. C 13, OSTI 7362589).", "The isomer shift is against CaSnO₃ or SnO₂, from the density at the nucleus by a straight line that is fitted to the measured shifts of 27 sites. How well it ranks similar crystals hasn't been tested.", "Spin–orbit coupling is left out, which can move the gradients at and beside Sn. In our tests it moved some heavy elements' by next to nothing, and Bi's in Bi₂Se₃ by over half.", "The gradients are those of the magnetic state, whose order, uneven filling of the orbitals or slight distortion can give a site a gradient or an asymmetry that the structure's symmetry forbids.", "The remaining notes are on the crystal's structure and ground state.", "r²SCAN puts the magnetic metals Cr, Fe and Co too low in energy beside many of their compounds, so one that has been made can seem unstable, most of all where that element is among its competing phases.", "r²SCAN can give a metal moments that are too large, or that the real one lacks, and can choose the wrong order."], "values": {"sites": {"Sn": {"isomer_shift_mm_per_s": 2.14, "quadrupole_splitting_mm_per_s": -1.79, "Vzz_1e21_V_per_m2": 21.6, "asymmetry": 0, "Vzz_axis": "along c (towards a neighbouring Sn)", "contact_hyperfine_field_T": null}}}, "structure": {"cell": {"a": 8.011, "c": 3.375}, "sites": [["Mg", "3f", 0.3557, 0, 0], ["Mg", "3g", 0.7493, 0, 0.5], ["Co", "1a", 0, 0, 0], ["Sn", "2d", "1/3", "2/3", 0.5]], "relaxed_in": "r²SCAN", "starting_structure": "a calculated one from the Alexandria database"}, "ground_state": {"method": "r²SCAN", "program": "dft", "energy_above_hull_meV_per_atom": 125, "magnetic_order": "antiferromagnetic"}, "notes_on_the_results": {"notes": ["At Sn the calculation gives a contact hyperfine field of zero.", "By Löwdin's projections, Sn's valence shell holds 1.77 s and 3.95 p electrons, of which the p orbital along the axis of Vzz holds 0.99 electrons, and the two across it 1.48 each on average. These counts move charge from anions to cations, so they compare only between sites with like neighbours, and to about 0.03 electron. In our tests such counts followed large changes of a gradient, but not always those of about 10%. In a few test crystals an s electron was worth about +3.6 mm/s of shift, and a p electron −0.4."]}, "run_times": {"this_property": ["r²SCAN single point with electric field gradients, 2 runs (18 atoms, spin-polarised): 49 s (288 k-points) and 69 s (640 k-points) on 16 vCPUs (AMD EPYC).", "r²SCAN single point (18 atoms, 392 k-points, spin-polarised): 59 s on 16 vCPUs (AMD EPYC).", "Together these used 47 vCPU-minutes."]}}